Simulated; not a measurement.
{"property": "binding energies and charge levels of a defect pair", "host": "zinc-blende GaAs", "formula": "GaAs", "space_group": "F-43m", "defect": "Be on a site of Ga next to Mg on a site of Ga", "symbol": "Be_Ga–Mg_Ga", "method": "The defects' values and the gaps are calculated by DFT, and not measured. The main ones are the hybrid HSE06's, with r²SCAN's beside them where those were obtained. The program is the DFT code, a plane-wave PAW code, at 420 eV, with one mean-value k-point in each supercell. In every functional the cell is held at r²SCAN's lattice, and the host's sites and the distances between them are r²SCAN's. At each charge r²SCAN relaxed many starts in the small cell (sites, bonds made or broken, spins and random moves), and the best of those in the main cell. HSE06 then relaxed the best few at the charges that might be stable, with further starts where a carrier might settle on one atom. In the main cell the lowest states' energies add r²SCAN's change from that k-point to a 2×2×2 mesh. Charged cells have Kumagai and Oba's correction (Phys. Rev. B 89, 195205), by our own code, with the static permittivity. Band edges are the perfect crystal's in the same functional, a hybrid's from a coarse mesh plus r²SCAN's change to a fine one, and they aren't shifted to the measured gap. As a check of the size, r²SCAN's lowest structures were relaxed again in the large cell. There is no spin–orbit coupling, dispersion term or vibrational energy. Each run's spin is collinear and fixed. Open shells with no net spin were tried only on dangling bonds in a covalent crystal, or where some moments had turned over by themselves. Holes on separate anions were mostly tried only with parallel spins, so their net spin is undecided.", "known_error": "Against 60 measured levels of pairs, most of them in Si and none a deep one in an oxide, this method's HSE06 missed by 0.09 eV on average and by at most 0.42, so close levels or spins may be in the wrong order, and 14 of the 60 came out metastable or at or beyond a band's edge. Against 18 measured binding energies HSE06 missed by 0.21 eV on average and by at most 0.74, nearly always binding too strongly. Other functionals' values weren't checked against measurements. Levels in wide-gap oxides and nitrides are probably less sure, since they move with the share of exact exchange. The large cell moved about 95% of r²SCAN's levels and bindings by 0.09 eV or less, though it tends to move a layered host's further. Searching 61 defects again, with three times the random moves, found a lower state in HSE06 for 5 of them, by 0.2 to 0.5 eV, and at 7 of 183 stable charges.", "definitions": "The two parts are nearest neighbours of their kinds of site, and an interstitial lies beside its partner or on an atom beside it. A binding energy is the separate parts' energy less the pair's, so it's positive where they attract. At a fixed charge the parts share it in the cheapest way that their counted states allow, which may leave a hole (h⁺) or an electron (e⁻) to the crystal. At a given Fermi level each has its own stable charge, and electrons come and go at that level. A neutral defect is the lowest of its neutral state and its charged ones with their carriers given to the crystal, at the band's edge or self-trapped. Each charge has the lowest sites, shape and spin that were found for it, so a level may join states on unlike sites. Levels are thermodynamic. Stable charges, structures and unlabelled values are HSE06's. A level at or just beyond an edge is of a localised state, and may lie inside the real gap, above all where HSE06's is too narrow. Another functional's values are for the same charges, from its own valence band, and may lie outside its own gap. They're left out where no such state was obtained in it, or its lowest isn't counted. A state isn't counted if a carrier has over 30% of its weight spread on the far half of the atoms, so shallow, hydrogen-like levels are missing, and such a donor or acceptor shows as charged across the gap. Nor is one in which the host breaks down at an extreme charge, by joining its anions with more holes than the parts bring or by further atoms leaving their sites, though most that have a milder charge's shape do count, as do most pairs with v_O at +2. Such states weren't searched in full. A state's energy is its cell's less the perfect cell's, with its electrons exchanged at the valence band's top and no reservoir for its atoms. Its nearest atoms are in Å from its middle. An atom's moment is the spin in its share of the cell, which can be a neighbour's dangling bond's. A small v is a vacancy.", "notes_with_values_in_HSE06_unless_they_name_another_method": [], "band_gap_eV": {"HSE06": 1.35, "r2SCAN": 0.96}, "binding_energies": {"at_fixed_charge": [{"reaction": "Be_Ga(-1) + Mg_Ga(-1) → Be_Ga–Mg_Ga(-2)", "binding_eV": {"HSE06": -0.27, "r2SCAN": -0.26, "r2SCAN_in_the_large_cell": -0.26}}], "by_fermi_level_in_HSE06": [{"fermi_level": "the valence band's top", "reaction": "Be_Ga(-1) + Mg_Ga(-1) → Be_Ga–Mg_Ga(-2)", "binding_eV": {"HSE06": -0.27}}, {"fermi_level": "mid-gap", "reaction": "Be_Ga(-1) + Mg_Ga(-1) → Be_Ga–Mg_Ga(-2)", "binding_eV": {"HSE06": -0.27}}, {"fermi_level": "the conduction band's bottom", "reaction": "Be_Ga(-1) + Mg_Ga(-1) → Be_Ga–Mg_Ga(-2)", "binding_eV": {"HSE06": -0.27}}], "between_neutral_defects_in_HSE06": {"binding_eV": {"HSE06": -0.27}, "with_their_carriers_in_the_crystal": ["Be_Ga–Mg_Ga(-2)", "Be_Ga(-1)", "Mg_Ga(-1)"]}, "further_apart_in_r2SCAN": {"charge": -2, "about": "Some pairings beyond nearest neighbours, on the nearest pair's kinds of site, each relaxed once at its spin, with no search. A negative energy means that it's bound more strongly.", "pairings": [{"sites_apart_Å": 5.67, "energy_above_the_nearest_pair_eV": {"r2SCAN": -0.07}}]}}, "stable_charges_in_HSE06": [-2], "charge_transition_levels": [], "parts_alone": {"Be_Ga": {"stable_charges_in_HSE06": [-1], "charge_transition_levels": []}, "Mg_Ga": {"stable_charges_in_HSE06": [-1], "charge_transition_levels": []}}, "states": [{"method": "HSE06, with r²SCAN's change to the finer mesh in its energy", "charge": -2, "stable_for_fermi_levels_eV": [0.0, 1.35], "net_spin_μB": 0, "structure": "One Be lies on a 4-fold site of Ga, with 4 As at 2.24 to 2.30 Å. One Mg lies on a 4-fold site of Ga, with 4 As at 2.53 to 2.55 Å. Those two atoms are 3.97 Å apart.", "energy_eV": {"HSE06": 5552.065}, "of_which_Kumagai_Oba_correction_eV": 0.431, "nearest_atoms": ["Be -1.40 0.01 1.40", "Mg 1.40 -0.01 -1.40", "As -0.13 -1.32 0.12", "As -2.73 -1.28 2.72", "As -0.06 1.36 2.69", "As -2.69 1.36 0.06", "As 2.90 1.50 0.00", "As 2.90 -1.41 -2.91", "As -0.01 1.50 -2.91"]}], "search": {"charges_tried": [-4, -3, -2, -1, 0], "r2SCAN_relaxations_in_the_small_cell": 265, "r2SCAN_relaxations_in_the_main_cell": 5, "HSE06_relaxations": 1}, "host_crystal": {"lattice": "relaxed in r²SCAN", "primitive_cell_Å": ["2.8335 -2.8335 0.0000", "-2.8335 0.0000 -2.8333", "2.8335 2.8335 0.0000"], "atoms_Å": ["Ga 0.0000 0.0000 0.0000", "As 1.4167 -1.4167 -1.4167"], "static_permittivity_in_r2SCAN_xx_yy_zz": [13.6, 13.6, 13.6], "supercells": {"small": {"atoms": 64, "nearest_image_Å": 11.3}, "main": {"atoms": 216, "nearest_image_Å": 17.0, "matrix": [[3, 6, 3], [3, 0, 3], [3, 0, -3]], "k_point": [0.23, -0.23, -0.25]}, "large": {"atoms": 440, "nearest_image_Å": 23.7}}}, "run_times": ["search of many r²SCAN relaxations, four at a time, in the small cell, 9 runs (64 atoms): 618 to 2,691 s each on 16 vCPUs (AMD EPYC).", "r²SCAN relaxation, in the main cell: 72 s on 32 vCPUs (AMD EPYC).", "r²SCAN relaxation, in the main cell, 6 runs: 7 to 11 s each on one H100.", "HSE06 band edges, in the primitive cell (2 atoms): 15 s on 32 vCPUs (AMD EPYC).", "r²SCAN band edges, in the primitive cell, 2 runs (2 atoms): 6 to 25 s each on 32 vCPUs (AMD EPYC).", "HSE06 relaxation, in the main cell, 2 runs: 16 to 20 s each on one H100.", "r²SCAN single point, in the main cell on 2×2×2 k-points: 273 s on 32 vCPUs (AMD EPYC).", "r²SCAN single point, in the main cell on 2×2×2 k-points, 3 runs: 10 to 11 s each on one H100.", "r²SCAN single point, in the main cell: 5 s on one H100.", "r²SCAN relaxation, in the large cell, 2 runs: 14 to 17 s each on one H100."]}